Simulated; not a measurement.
{"formula": "SrFeP2O7", "space_group": "P2_1/c", "property": "band gap and magnetic moments under pressure", "method": {"name": "r²SCAN+U (U = 2.5 eV on Fe), from cells of slightly less and more volume with the shape and atoms relaxed, at 0 K", "program": "dft", "known_error": "In our tests of r²SCAN on nine mostly stiff crystals without moments, the gap's dE/d ln V was on average 1.0 eV from the measured one and its dE/dP 7 meV per GPa, though a soft crystal's error per GPa can be many times that, and those tests say nothing of a magnet's slopes."}, "notes": ["The remaining notes are on the crystal's structure and ground state.", "In our tests on oxides, the gap in r²SCAN with a U missed measured ones by 0.5 eV on average, and was about as often too wide as too narrow.", "r²SCAN+U can choose the wrong magnetic order, or give one to a crystal that really has none."], "caution": "Some of these results are doubtful; see the notes after them.", "values": {"gap_slope_with_pressure_meV_per_GPa": -6.8, "gap_slope_with_log_volume_eV": 0.46, "least_direct_gap_slope_with_log_volume_eV": 0.22, "log_moment_slope_with_log_volume": 0.0, "hydrostatic_bulk_modulus_GPa": 68.2}, "structure": {"cell": {"a": 5.378, "b": 8.264, "c": 13.79, "beta": 112.6}, "sites": [["Sr", "4e", 0.0644, 0.161, 0.2782], ["Fe", "4e", 0.4262, 0.1498, 0.6055], ["P", "4e", 0.2056, 0.6995, 0.0188], ["P", "4e", 0.4129, 0.5366, 0.6644], ["O", "4e", 0.0615, 0.1687, 0.4703], ["O", "4e", 0.1985, 0.6839, 0.9078], ["O", "4e", 0.2819, 0.6197, 0.7318], ["O", "4e", 0.2857, 0.0602, 0.7943], ["O", "4e", 0.2865, 0.6144, 0.5489], ["O", "4e", 0.3266, 0.1397, 0.151], ["O", "4e", 0.4322, 0.5976, 0.0977]], "relaxed_in": "r²SCAN+U (U = 2.5 eV on Fe)", "starting_structure": "a measured one from the Crystallography Open Database"}, "ground_state": {"method": "r²SCAN+U", "program": "dft", "energy_above_hull_meV_per_atom": 0, "band_gap_eV": 3.47, "magnetic_order": "antiferromagnetic"}, "notes_on_the_results": {"notes": ["With 2% less and more volume (steps of 0.02 in ln V), and the shape and atoms relaxed, in the same magnetic order, the pressure changes by +1.41 and −1.31 GPa, which is a bulk modulus of 68.2 GPa. Each 1% of volume changes a by 0.29%, b by 0.26% and c by 0.48%, and the angles too.", "The r²SCAN+U gap changes by −9 meV when squeezed and by +9 meV when stretched, so dE/d ln V is 0.46 eV and dE/dP is −6.8 meV per GPa.", "The least direct gap changes by −5 meV when squeezed and by +4 meV when stretched, so its dE/d ln V is 0.22 eV and its dE/dP is −3.2 meV per GPa.", "The integral of the spin density's size, which is 0.36 μB per atom, changes by +0.01% when squeezed and by −0.01% when stretched, so d ln m/d ln V is 0.00.", "A slope of under 1 eV in the volume is within the method's error, so even its sign is unsure."]}, "run_times": {"this_property": ["r²SCAN+U relaxation in a fixed cell, 9 runs (44 atoms, 72 k-points, spin-polarised): from 2.3 min (2 steps) to 7.3 min (4 steps) on 16 vCPUs, summing to 46 min.", "r²SCAN+U single point with band energies, 3 runs (44 atoms, 72 k-points, bands at 34 k-points, spin-polarised): 2.1 to 2.5 min each on 16 vCPUs (AMD EPYC), summing to 6.7 min.", "Together these used 14 vCPU-hours."]}}